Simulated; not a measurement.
{"material": "CoSn₃ with Cu on 2 of 8 Co sites", "family": "alloyed compounds of solder joints and wire bonds", "design": {"compound": "CoSn3", "pad_additive": "Cu", "pad_percent": 20, "solder_additive": "none", "solder_percent": 40}, "method": "r²SCAN with PAW at 550 eV and 0.25 eV of Methfessel–Paxton smearing, on a k-mesh that stands for a block about 54 Å wide (80 Å for cells of up to eight atoms). The cell and atoms are relaxed within their starting symmetry, from a measured structure or a listed one that a learned potential may have relaxed. Additives sit where the learned potential PET-MAD, by relaxing candidates, finds them lowest. The elements and rivals were relaxed beforehand in the same way. Where a crystal has no moments and its bands overlap by under 0.4 eV, its gap is given too, in r²SCAN and HSE06, without spin–orbit coupling.", "check_against_measurements": {"summary": "For plain compounds the change of volume passed its check against diffraction, where differences between two missed by 1.6 percentage points (root mean square, 106 crystals), or 2.1 for those of Fe and Co (19). So did an additive's effect on it in alloys without Fe or Co, missing by 0.8 in 10 series. The heat was compared with calorimetry on 52 crystals, and on 11 additions, whose effects it missed by 3.7 kJ for each mole of atoms, against a bar of 2.5, and the energy above rivals is unchecked.", "properties": {"change of volume": {"bar": "missed, with an error in an additive's effect of 1.01 percentage points in alloys with Fe or Co, the only ones that missed, against a bar of 1 and 1.7 for predicting no change", "least_change_taken_as_resolved": "2.2 percentage points"}, "heat of reaction": {"bar": "missed, with an error in a change of 11 kJ for each mole of atoms, against a bar of 8 and 27 for predicting no change", "least_change_taken_as_resolved": "11.1 kJ/mol of atoms"}}}, "no_result": "The electrons did not reach self-consistency.", "run_times": ["search of arrangements with the learned potential PET-MAD (32 atoms): 44 s on 16 vCPUs (AMD EPYC).", "a step, with no result: 5,185 s on 16 vCPUs (Intel Xeon)."]}